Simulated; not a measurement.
{"formula": "Mg12In5Ga2", "space_group": "C2/m", "property": "Bader charges", "method": {"name": "r²SCAN, with Bader's analysis of the density", "program": "our DFT code", "known_error": "In our tests on over 100 crystals, our DFT code's and VASP's mean charges of an element differed by 0.01 e in the median, and by about 0.3 e at most, in perchlorates, where our DFT code's match a calculation with all the electrons."}, "notes": ["Sites are numbered by element in the order of the structure's list, and are given only where an element's atoms differ by 0.05 e or more.", "A Bader charge is not an oxidation state: in a salt it's usually smaller, and in an alloy it also counts how the atoms share the space.", "Our own script averages the atoms' charges, and gives any maximum of the density on a bond between two like atoms of a non-metal or metalloid to those atoms.", "Electrons between the atoms, as in an electride, count as an atom's unless the density has a maximum there."], "values": {"mean_charges_e": {"Mg": 1.24, "In": -1.82, "Ga": -2.88}, "charges_of_unlike_sites_e": {"Mg1": 1.4, "Mg2": 0.91, "Mg3": 1.23, "Mg4": 1.34, "In1": -1.6, "In2": -1.8, "In3": -1.96}, "mean_basin_volumes_Å3": {"Mg": 10.2, "In": 42.0, "Ga": 46.4}}, "structure": {"cell": {"a": 15.628, "b": 9.787, "c": 5.763, "beta": 104.97}, "sites": [["Mg", "4i", 0.0975, 0, 0.5144], ["Mg", "4i", 0.452, 0, 0.2239], ["Mg", "8j", 0.0975, 0.2581, 0.1455], ["Mg", "8j", 0.1927, 0.2607, 0.7105], ["In", "2a", 0, 0, 0], ["In", "4i", 0.204, 0, 0.058], ["In", "4i", 0.3015, 0, 0.6346], ["Ga", "4h", 0, 0.2503, 0.5]], "relaxed_in": "r²SCAN", "starting_structure": "a calculated one from the Alexandria database"}, "ground_state": {"method": "r²SCAN", "program": "our DFT code", "energy_above_hull_meV_per_atom": 76, "magnetic_order": "none"}, "run_times": {"this_property": ["Our DFT code, r²SCAN single point with Bader charges (19 atoms, 200 k-points): 28 s on 16 vCPUs (AMD EPYC)."]}}